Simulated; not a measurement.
{"material": "amorphous SnO₂", "defect": "interstitial Mg", "method": "These results are calculated by density functional theory, in the hybrid HSE06 unless a key names another functional. The film is modelled by 6 periodic cells, with no surface, which were chosen from 8 for a low energy and a wide gap. First the learned potential PET-MAD-S 1.6 quenched them from the melt at about 60 K/ps, with springs to keep hot anions from pairing. r²SCAN then aged each by keeping whichever of over 100 local disturbances lowered it, and r²SCAN+rVV10 relaxed it to zero stress. Plain r²SCAN then relaxed its atoms once more. Each site is a random hollow of a cell. The film only relaxes about the defect, and isn't melted or annealed with it, so an impurity that was there during growth may be bonded otherwise. The search can move the defect by a bond or more, and to another place at each charge. Our plane-wave PAW DFT code relaxed each charge at fixed volume and spin, first in r²SCAN (500 eV) from distorted starts and from the neighbouring charges' structures, and then in HSE06 (450 eV) from the best of those, at the k-point (¼, ¼, ¼), with Γ too for the band edges. Spin–orbit coupling and zero-point motion are left out. Charged cells have Kumagai and Oba's correction, and vertical levels that of Gake et al., both in our own code, with the film's dielectric constants from perturbation theory in r²SCAN, at Γ in one to three of its cells.", "known_error": "In our tests, mostly on vacancies, H and main-group guests in oxides and nitrides, a site's thermodynamic level in HSE06 moved by 0.05 eV in VASP at the same structures (root mean square), by 0.2 in a cell four times as large, and by 0.2 with 60% more starts, which moved a mean of six sites by 0.1. Most hardly moved, and a few by 1 eV or more. Those starts moved HSE06's vertical levels by 0.4 eV, and formation energies in both HSE06 and r²SCAN by 0.2, apart from two sites in Si₃N₄. Where we compared them, HSE06's gaps of such cells lay from about 1.5 eV under measured ones (SiO₂ and AlN) to about 1 over (Nb₂O₅), so whether a level near an edge is in a real film's gap isn't settled.", "check_against_measurements": "In HSE06, eleven vertical levels in amorphous oxides were 0.9 eV from measured absorption, photoemission and detrapping energies (root mean square), which misses our bar of 0.6, though an absorption also has the attraction that these leave out. The error in a change was 1.2 eV, against 2.1 for predicting none. HSE06's thermodynamic levels in two silicate glasses failed against redox potentials in melts: under 80% of pairs were in order, and changes were worse than predicting none. A melt compensates each charge and these cells don't, and the errors follow the defect's charge, by about 1 eV for each unit.", "definitions": "A level is the Fermi level at which two relaxed charges are equal in energy, whatever barrier lies between them. A vertical level keeps the atoms of its first charge, and has no attraction between electron and hole. Each method's edges are its own highest filled and lowest empty levels of the same cell with nothing added. They can be tail states, and they and the film's own traps can lie on the miscoordinated atoms that a fast quench leaves. U is the level at which a charge gains an electron less that at which it loses one. It is given only at sites where every carrier is on or beside the defect, and the spin on the Mg changes in both steps with no bond between anions made or broken, so its mean needn't be the difference of the mean levels. A carrier counts as spread if under about half of it lies in a sphere of 15 atoms' volume. So small a cell can't hold a shallow, hydrogen-like state. A state with no unpaired electron is spin-restricted. Each method has its own state of each charge, which is the lowest that it found, except that one with a spread carrier has to be 0.7 eV lower to count, and one with a carrier trapped elsewhere 0.5 eV. Charges that weren't tried can be lower, as the film itself can trap further carriers. A bond is any contact within 0.45 Å of the covalent radii's sum that no third atom bridges at over 80°. Formation energies have the Fermi level at the method's own valence edge, and exchange atoms with hcp Mg. They leave out what the glass itself gained, where undoing the defect shows a gain. If the Mg held all the change, its formal valence would be the charge. An atom's spin or share is that in its Voronoi cell.", "charges_tried": ["+2", "+1", "0"], "site": "5 of 6", "place_angstrom": [5.01, 3.62, 2.23], "the_host_cells_atoms_by_number_of_bonds_in_r2scan": {"O": {"2": 4, "3": 64, "4": 2}, "Sn": {"5": 5, "6": 27, "7": 3}}, "structure_before_relaxing_made_from_the_r2scan_host": {"lattice_angstrom": [[10.999, 0.039, -0.393], [0.041, 11.011, -0.173], [-0.396, -0.174, 11.246]], "positions_angstrom": {"O1": [5.16, 1.58, 5.37], "O2": [10.56, 9.31, 7.0], "O3": [10.29, 1.19, 9.83], "O4": [6.79, 6.01, 6.12], "O5": [5.64, 6.59, 3.9], "O6": [10.06, 11.08, 2.39], "O7": [3.19, 2.37, 7.11], "O8": [4.18, -0.29, 0.01], "O9": [5.4, 4.5, 10.66], "O10": [1.7, 9.64, 9.45], "O11": [12.05, 3.11, 1.48], "O12": [3.47, 4.23, 0.75], "O13": [0.71, -0.47, 5.61], "O14": [5.01, 7.01, 1.04], "O15": [10.18, 3.04, 3.73], "O16": [3.31, -0.36, 6.26], "O17": [2.47, 1.65, 10.65], "O18": [0.28, 3.88, 10.77], "O19": [10.92, 8.22, 2.92], "O20": [6.05, 0.03, 3.62], "O21": [4.63, 1.61, 9.23], "O22": [2.58, 7.55, 3.49], "O23": [3.5, 5.84, 5.89], "O24": [7.61, 5.75, 9.21], "O25": [5.0, 4.12, 6.96], "O26": [7.13, 2.93, 7.79], "O27": [7.72, 1.89, 2.9], "O28": [1.8, 4.01, 5.3], "O29": [8.83, 4.14, 5.63], "O30": [1.65, 6.18, 11.36], "O31": [4.66, 9.42, 1.79], "O32": [8.1, 6.83, 0.45], "O33": [9.49, 3.71, 8.27], "O34": [7.95, 8.96, 8.23], "O35": [3.22, 4.44, 9.3], "O36": [4.24, 3.69, 3.84], "O37": [2.08, 5.08, 2.97], "O38": [7.77, 4.01, 1.56], "O39": [9.13, 8.02, 5.48], "O40": [1.6, 7.79, 5.93], "O41": [6.19, 11.22, 7.11], "O42": [0.93, 4.31, 7.7], "O43": [1.56, 1.57, 4.4], "O44": [6.83, 9.16, 5.61], "O45": [9.15, 0.39, 7.73], "O46": [7.7, 10.98, 0.9], "O47": [7.83, 8.57, 2.98], "O48": [0.97, 6.83, 8.59], "O49": [8.4, 6.04, 3.49], "O50": [4.33, 9.01, 4.5], "O51": [-0.01, 5.86, 5.43], "O52": [10.19, 6.53, 10.22], "O53": [1.21, 0.37, 1.1], "O54": [1.89, 8.91, 0.87], "O55": [4.59, 9.71, 8.84], "O56": [9.59, 6.15, 7.47], "O57": [-0.06, 1.91, 6.45], "O58": [7.27, 0.79, 9.9], "O59": [8.19, 2.99, 10.65], "O60": [1.47, 0.69, 8.34], "O61": [5.68, 2.21, 1.03], "O62": [6.97, 8.93, -0.85], "O63": [1.99, 10.18, 3.09], "O64": [9.65, 8.79, 0.7], "O65": [3.67, 1.5, 2.64], "O66": [10.3, 5.55, 1.67], "O67": [3.43, 7.5, 10.03], "O68": [6.59, 3.73, 4.27], "O69": [8.82, 11.02, 4.71], "O70": [10.29, 9.07, 9.7], "Sn71": [8.4, 3.98, 3.48], "Sn72": [6.51, 10.19, 8.89], "Sn73": [2.29, 9.3, 4.84], "Sn74": [1.85, 6.11, 4.68], "Sn75": [5.34, 10.54, 5.31], "Sn76": [7.97, 4.87, 7.37], "Sn77": [5.09, 8.84, -0.18], "Sn78": [0.31, 9.62, 1.94], "Sn79": [-0.17, 5.15, 9.22], "Sn80": [7.42, 7.38, 4.67], "Sn81": [8.59, 1.99, 8.88], "Sn82": [2.4, 3.07, 3.42], "Sn83": [10.82, 3.91, 5.6], "Sn84": [-0.12, -0.47, 9.06], "Sn85": [3.07, -0.22, 1.71], "Sn86": [10.83, 7.4, 6.47], "Sn87": [3.59, 5.68, 10.91], "Sn88": [5.25, 4.98, 5.13], "Sn89": [5.58, 2.09, 3.35], "Sn90": [7.99, 10.62, 2.82], "Sn91": [7.33, 4.84, 11.03], "Sn92": [1.1, 7.9, 10.33], "Sn93": [2.93, 4.38, 7.31], "Sn94": [3.11, 0.05, 9.41], "Sn95": [8.58, 7.84, 10.12], "Sn96": [8.66, 9.8, 6.38], "Sn97": [4.52, 3.03, -0.44], "Sn98": [9.34, 7.26, 2.1], "Sn99": [-0.47, 0.97, 4.65], "Sn100": [4.43, 7.76, 2.85], "Sn101": [1.85, 1.08, 6.4], "Sn102": [1.06, 2.13, 0.14], "Sn103": [5.31, 2.14, 7.32], "Sn104": [7.63, 1.91, 0.76], "Sn105": [12.01, 5.13, 0.87], "Mg106": [5.01, 3.62, 2.23]}}, "gap_in_hse06_ev": 2.3, "gap_in_r2scan_ev": 1.23, "levels": [{"charges": "+2/+1", "above_valence_edge_in_hse06_ev": null, "below_conduction_edge_in_hse06_ev": null, "notes_on_hse06": ["Here there is no value, as a carrier is spread over the cell at charge +1."]}, {"charges": "+1/0", "above_valence_edge_in_hse06_ev": null, "below_conduction_edge_in_hse06_ev": null, "notes_on_hse06": ["Here there is no value, as a carrier is spread over the cell at charge +1 and 0."]}], "states_in_hse06": [{"charge": "+2", "unpaired_electrons": 0, "lowest_of_the_charges_tried_at_fermi_levels": "throughout the gap", "formation_energy_in_r2scan_ev": -7.21, "correction_included_in_hse06_ev": 0.69, "bonds_of_the_added_Mg": "O at 1.99, O at 2.07, O at 2.11, O at 2.15, O at 2.26, O at 2.27 Å", "unpaired_electrons_tried_in_either_method": [0], "starts": {"HSE06": 1, "r²SCAN": 6}, "largest_force_ev_per_angstrom": 0.03, "relaxed_positions_of_atoms_that_moved_over_0.15_angstrom": {"O6": [9.9, 11.13, 2.26], "O8": [4.14, -0.1, 0.11], "O9": [5.37, 4.63, 10.78], "O14": [4.86, 6.42, 1.51], "O17": [2.36, 1.75, 10.48], "O27": [7.53, 1.71, 2.53], "O31": [4.59, 9.26, 1.74], "O34": [8.02, 8.93, 7.95], "O35": [3.3, 4.56, 9.22], "O36": [4.42, 3.77, 3.55], "O38": [7.37, 4.33, 1.76], "O46": [6.97, 10.65, 0.86], "O55": [4.72, 9.87, 9.06], "O58": [7.3, 0.64, 9.87], "O59": [7.99, 2.87, 10.8], "O61": [5.51, 2.46, 0.78], "O62": [7.17, 8.83, -1.09], "O66": [10.46, 5.62, 1.68], "O67": [3.94, 7.71, 10.33], "O68": [6.67, 3.54, 4.38], "Sn72": [6.64, 10.07, 8.66], "Sn77": [5.46, 9.3, -0.11], "Sn87": [3.67, 5.89, 10.9], "Sn89": [5.61, 1.94, 3.46], "Sn90": [7.9, 10.53, 2.74], "Sn92": [0.92, 7.95, 10.37], "Sn96": [8.75, 9.84, 6.25], "Sn97": [4.35, 3.18, -0.75], "Sn104": [7.24, 1.58, 0.49], "Sn105": [12.16, 5.18, 0.86], "Mg106": [5.31, 4.49, 1.73]}}, {"charge": "+1", "unpaired_electrons": 1, "carriers": "some spread over the cell", "bonds_of_the_added_Mg": "O at 2.00, O at 2.06, O at 2.10, O at 2.15, O at 2.25, O at 2.28 Å", "atoms_with_most_spin": [{"atom": "Sn104", "spin": 0.04, "from_the_added_atom_angstrom": 3.7, "bonds": "O at 1.97, O at 2.04, O at 2.07, O at 2.08, O at 2.09 Å"}], "unpaired_electrons_tried_in_either_method": [1], "starts": {"HSE06": 2, "r²SCAN": 11}, "largest_force_ev_per_angstrom": 0.017, "relaxed_positions_of_atoms_that_moved_over_0.15_angstrom": {"O6": [9.91, 11.12, 2.26], "O8": [4.14, -0.1, 0.1], "O9": [5.37, 4.63, 10.78], "O14": [4.86, 6.42, 1.51], "O17": [2.36, 1.75, 10.48], "O27": [7.54, 1.71, 2.54], "O31": [4.59, 9.26, 1.75], "O34": [8.03, 8.93, 7.95], "O35": [3.29, 4.56, 9.24], "O36": [4.41, 3.78, 3.56], "O38": [7.36, 4.33, 1.77], "O46": [6.97, 10.64, 0.87], "O55": [4.72, 9.86, 9.05], "O58": [7.3, 0.64, 9.86], "O59": [8.0, 2.87, 10.8], "O61": [5.52, 2.45, 0.79], "O62": [7.17, 8.83, -1.09], "O67": [3.92, 7.7, 10.33], "O68": [6.67, 3.54, 4.39], "Sn72": [6.64, 10.07, 8.66], "Sn77": [5.45, 9.29, -0.11], "Sn87": [3.67, 5.88, 10.91], "Sn89": [5.61, 1.95, 3.46], "Sn90": [7.9, 10.53, 2.74], "Sn92": [0.93, 7.94, 10.37], "Sn96": [8.75, 9.84, 6.25], "Sn97": [4.35, 3.17, -0.74], "Sn104": [7.25, 1.57, 0.5], "Mg106": [5.3, 4.49, 1.74]}}, {"charge": "0", "unpaired_electrons": 0, "carriers": "some spread over the cell", "bonds_of_the_added_Mg": "O at 2.00, O at 2.06, O at 2.10, O at 2.15, O at 2.26, O at 2.28 Å", "other_minima": [{"uncorrected_energy_over_this_in_hse06_ev": 0.69, "unpaired_electrons": 2}], "unpaired_electrons_tried_in_either_method": [0, 2], "starts": {"HSE06": 2, "r²SCAN": 20}, "largest_force_ev_per_angstrom": 0.034, "relaxed_positions_of_atoms_that_moved_over_0.15_angstrom": {"O6": [9.91, 11.11, 2.26], "O8": [4.14, -0.11, 0.1], "O9": [5.37, 4.63, 10.78], "O14": [4.86, 6.42, 1.51], "O17": [2.36, 1.74, 10.48], "O27": [7.55, 1.71, 2.56], "O31": [4.58, 9.26, 1.75], "O34": [8.04, 8.93, 7.96], "O36": [4.4, 3.79, 3.56], "O38": [7.35, 4.33, 1.77], "O46": [6.98, 10.64, 0.88], "O55": [4.71, 9.85, 9.03], "O58": [7.3, 0.64, 9.86], "O59": [8.01, 2.88, 10.8], "O61": [5.53, 2.45, 0.8], "O62": [7.16, 8.83, -1.09], "O67": [3.9, 7.7, 10.34], "O68": [6.66, 3.55, 4.4], "Sn72": [6.64, 10.07, 8.66], "Sn77": [5.45, 9.29, -0.11], "Sn87": [3.66, 5.88, 10.91], "Sn89": [5.6, 1.95, 3.45], "Sn90": [7.9, 10.53, 2.74], "Sn92": [0.94, 7.94, 10.37], "Sn96": [8.75, 9.84, 6.26], "Sn97": [4.36, 3.16, -0.73], "Sn104": [7.27, 1.57, 0.51], "Mg106": [5.3, 4.49, 1.74]}}]}